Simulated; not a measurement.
{"formula": "ZnInGaO4", "space_group": "R3m", "property": "point defect", "of": {"defect": "Mn on Zn's site"}, "method": {"name": "HSE06 supercell at one k-point, with the atoms relaxed from where r²SCAN left them after a search in PBEsol, and corrected for its size, with r²SCAN's changes of energy in a larger supercell of 175 atoms", "program": "VASP 6.6.1, with our DFT code for the band gap and the permittivities, and pydefect 0.10.1 for the correction", "known_error": "Twelve levels of V to Ni in five semiconductors, none an oxide or halide, lay 0.2 eV too near the valence band on average and up to 0.75; those tests had no larger supercell and no relaxation in the hybrid. This method failed a later check on 3d metals on a host atom's site, though it would have passed without the cases in Ge. It missed 10 of 29 measured levels, and we allowed at most a fifth. With each missed one put at a band edge, it was off by 22% of the gap on average, and a guess of mid-gap by 22%. That leaves out 16 more, which it hadn't settled or hadn't been run for. Of the 14 in hosts other than Ge it missed 1, and was off by 9%, against that guess's 22%."}, "notes": ["Charges from +3 to −1 were calculated, in a supercell of 63 atoms whose images lie 9.9 Å apart. There, at one mean-value k-point, away from Γ, VASP relaxed 30 defect structures with PBEsol, and then, with r²SCAN, the best at each charge that the defect held. A relaxation stops, often at its first step in the second functional, once it is predicted to gain under 4 meV more in the first or 8 meV in the second, and that gain is counted. One that runs out of steps may have up to 50 meV left. The size correction (after Kumagai and Oba) uses a static permittivity of 9.4 to 13.0 by axis.", "Where Mn has a partly filled d or f shell, its levels are less sure, since its starting structures and spins come from semilocal functionals, and a hybrid too can misplace such a shell.", "Only the nearest neighbours are listed, so longer bonds may be left out.", "The remaining notes are on the crystal's structure and ground state.", "The gap of an oxide of Zn, Cd, In or tetravalent Sn in r²SCAN is often half the real one."], "caution": "Some of these results are doubtful; see the notes after them.", "structure": {"cell": {"a": 3.311, "c": 25.764}, "sites": [["Zn", "3a", 0, 0, 0], ["In", "3a", 0, 0, 0.2157], ["Ga", "3a", 0, 0, 0.4316], ["O", "3a", 0, 0, 0.0977], ["O", "3a", 0, 0, 0.3553], ["O", "3a", 0, 0, 0.5074], ["O", "3a", 0, 0, 0.9235]], "relaxed_in": "r²SCAN", "starting_structure": "a calculated one from the Materials Project"}, "values": {"host_band_gap_eV": 3.03, "stable_charges": [3, 2, 1, 0], "transition_levels": [{"charges": "+3/+2", "above_valence_band_eV": 0.38, "below_conduction_band_eV": 2.65}, {"charges": "+2/+1", "above_valence_band_eV": 0.64, "below_conduction_band_eV": 2.38}, {"charges": "+1/0", "above_valence_band_eV": 2.1, "below_conduction_band_eV": 0.93}], "capture_of_a_carrier": {"charge_before": 0, "captures": "hole", "zero_phonon_line_eV": 2.1, "relaxation_energy_eV": 1.41, "mean_phonon_energy_meV": 54, "huang_rhys_factor": 26.0, "classical_barrier_to_nonradiative_capture_eV": 0.09, "emission_peak_if_radiative_eV": null, "emission_width_at_300_K_eV": null}}, "ground_state": {"method": "r²SCAN", "program": "our DFT code", "energy_above_hull_meV_per_atom": 22, "magnetic_order": "none"}, "notes_on_the_results": {"notes": ["VASP then relaxed the perfect cell and four of the defect's structures in HSE06, on the same lattice. The perfect cell's atoms moved by up to 0.02 Å, which gained 0.02 eV, and the defect's structures were given the same moves beforehand. The valence-band top is the perfect cell's highest level, moved by r²SCAN's step from its k-point to the true top. The gap of 3.03 eV is HSE06's by our DFT code on r²SCAN's structure, plus the 0.02 eV by which relaxing widened it at the cell's k-point.", "With r²SCAN, VASP also relaxed the states that are stable or nearly so in a larger supercell, of 175 atoms whose images lie 12.8 Å apart, and corrected them likewise. That changed their energies by −0.17 eV at +3, −0.03 eV at +2, −0.01 eV at +1 and 0.00 eV at 0. HSE06 wasn't run in that cell, and its energies at those charges are given the same changes. A still larger cell might move a level by up to as much again, either way.", "As the Fermi level rises through the gap, the defect's charge goes from +3 to +2, then +1, then 0. (+3/+2) lies 0.38 eV above the valence-band top and 2.65 eV below the conduction-band bottom. (+2/+1) lies 0.64 eV above the valence-band top and 2.38 eV below the conduction-band bottom. (+1/0) lies 2.10 eV above the valence-band top and 0.93 eV below the conduction-band bottom. No negative state was found to be stable in the gap.", "Counting from the valence-band top, the study from r²SCAN's energies, in HSE06's gap of 3.01 eV on r²SCAN's structure, has (+3/+2) at 0.86 eV; (+2/+1) at 1.24 eV; (+1/0) at 2.54 eV.", "At a charge of +3, with two unpaired electrons and 93% of the atoms' spin on one Mn, it has 4 O at 1.70 to 1.78 Å, where Zn had 4 O at 1.99 Å. At a charge of +2, with three unpaired electrons and 93% of the atoms' spin on one Mn, it has 5 O at 1.82 to 2.09 Å, where Zn had 4 O at 1.99 Å. At a charge of +1, with four unpaired electrons and 94% of the atoms' spin on one Mn, it has 5 O at 1.90 to 2.06 Å, where Zn had 4 O at 1.99 Å. At a charge of 0, with five unpaired electrons and 96% of the atoms' spin on one Mn, it has 5 O at 2.03 to 2.44 Å, where Zn had 5 O at 1.98 to 2.53 Å.", "The defect's own relaxation in HSE06 gained 0.08 eV at +3, 0.03 eV at +2, 0.01 eV at +1 and 0.01 eV at 0.", "At a charge of 0 the defect can capture a hole from the valence-band top, which frees 2.10 eV. The atoms then move, by 2.5 amu^½ Å in mass-weighted distance, and give 1.41 eV to phonons, so the emission peaks at 0.69 eV. Of that relaxation, 0.34 eV is the correction for the cell's size, mostly for the ions' polarisation beyond it. The motion and its forces are only those within the cell. By the forces that set off that motion, the phonons' mean energy is 54 meV, and so the Huang–Rhys factor is 26. That makes the band 0.65 eV wide at half its height in the cold, and 0.74 eV at 300 K. The two states' parabolas cross 0.09 eV up, which is the classical barrier to capture without light. Any error in HSE06's gap passes into these energies. Stiff modes rule the phonons' mean energy, so the Huang–Rhys factor is a lower bound. This isn't the light of a transition within Mn's own d or f shells, which wasn't calculated. By these energies so much of what the capture frees goes to phonons that it would hardly give light, so its peak and width are only for information. In our one test, HSE06 put the emission of C in GaN 0.6 eV too low.", "HSE06 often makes so wide a gap too narrow, by a few tenths of an eV or, in the widest, by over 2 eV, so levels may lie further from one edge or both than is given, and one just inside the true gap may be missed.", "The functionals r²SCAN, HSE06 and DD-RSH-CAM agree that this defect can turn positive (a donor level), and that it is stable at a charge of +3, +2, +1 and 0. A level counts here however deep it is, and needn't dope the crystal. Of the levels that can be compared, (+1/0) differs most: r²SCAN, HSE06 and DD-RSH-CAM put it 84%, 69% and 57% of the way up their gaps, and differ by 27% of the gap. These results aren't independent: each hybrid starts from r²SCAN's structures and spins and tries no other charge, and r²SCAN takes HSE06's band edges.", "Across a series of dopants on Zn's site in this crystal, r²SCAN, HSE06 and DD-RSH-CAM mostly agree on the trend of the levels that all three give as values. Among 15 dopants, 74 pairs of those levels have the same charges and lie at least 5% of the gap apart in some functional, and all three put 62 of these pairs in the same order. That leaves out any level that one of them doesn't settle, on which they may agree less. On whether a dopant can turn positive, negative, both or neither anywhere in the gap, they agree for 13 of the 15 whose stable charges all three give."]}, "run_times": {"this_property": ["Our DFT code, r²SCAN single point (7 atoms, 121 k-points): 4 s on 4 vCPUs (AMD EPYC).", "Our DFT code, HSE06 single point with band energies (7 atoms, 121 k-points, bands at 3 k-points): 31 s on 16 vCPUs (AMD EPYC).", "Our DFT code, r²SCAN single point with band energies (7 atoms, 432 k-points, bands at 4 k-points): 5 s on 4 vCPUs (AMD EPYC).", "Our DFT code, r²SCAN DFPT Γ-point phonons, permittivity and Born charges with their ground state (7 atoms, 256 k-points, further k-points of its own for the field's response): 15 s on 16 vCPUs (AMD EPYC).", "pydefect, finite-size charge corrections, 37 runs: 2 to 4 s each on 4 vCPUs, summing to 80 s.", "Its runs, timed or not, include those on the perfect crystal, and the semilocal search for the defect's structures."]}}